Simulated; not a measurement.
{"formula": "Mg2Ir", "space_group": "I4/mcm", "property": "Mössbauer parameters", "of": {"nucleus": "193Ir"}, "method": {"name": "r²SCAN", "program": "dft", "known_error": "These runs use's own PAW data, which differ from the ground state's."}, "notes": ["Spin–orbit coupling is left out, which can move the gradients at and beside Ir. In our tests it moved some heavy elements' by next to nothing, and Bi's in Bi₂Se₃ by over half."], "caution": "The crystal's structure or ground state is in some doubt; see the notes after the results.", "values": {"sites": {"Ir": {"isomer_shift_mm_per_s": 0.57, "quadrupole_splitting_mm_per_s": -7.2, "Vzz_1e21_V_per_m2": -46.7, "asymmetry": 0, "Vzz_axis": "along c (towards a neighbouring Ir)"}}}, "structure": {"cell": {"a": 6.231, "c": 5.765}, "sites": [["Mg", "8h", 0.1954, 0.6954, 0], ["Ir", "4a", 0, 0, 0.25]], "relaxed_in": "r²SCAN", "starting_structure": "a calculated one from the Alexandria database"}, "ground_state": {"method": "r²SCAN", "program": "dft", "energy_above_hull_meV_per_atom": 32, "magnetic_order": "none"}, "notes_on_the_results": {"notes": ["The parameters are for atoms at rest. Velocities are for the γ ray of 73 keV. The splitting has the sign of eQVzz, for the ground level's tabulated quadrupole moment Q of +751 mb (Stone, IAEA, INDC(NDS)-0833, 2021).", "By Löwdin's projections in the DFT code, Ir's d orbitals hold 8.78 electrons, and dxy + dx²−y² − (dxz + dyz)/2 − dz² is +0.20, with z along the axis of Vzz. These counts move charge from anions to cations, so they compare only between sites with like neighbours, and to about 0.03 electron. A positive imbalance makes Vzz more positive, but uneven p orbitals, which aren't counted, often outweigh it.", "The isomer shift is against Ir metal, from the density at the nucleus by a straight line that is fitted to the measured shifts of 7 sites. So few sites make the known error itself unsure, and five of them are complex ions, which we calculated in salts of our own choice.", "The remaining notes are on the crystal's structure and ground state.", "Another structure of this formula, one built by analogy with a form of Mg₂Rh, in space group I4/mmm, lies 15 meV per atom below the crystal.", "Spin–orbit coupling takes the ground state's density of states at the Fermi level from 0.43 to 0.54 per eV per atom."]}, "run_times": {"this_property": ["r²SCAN single point with electric field gradients (6 atoms, 16×16×16 k-mesh): 55 s on 4 vCPUs (Intel Xeon).", "r²SCAN single point with electric field gradients on a coarser k-mesh as a check (6 atoms, 12×12×12 k-mesh): 20 s on 4 vCPUs (Intel Xeon).", "r²SCAN single point (6 atoms, 768 k-points): 21 s on 4 vCPUs (Intel Xeon).", "Together these used 6.4 vCPU-minutes."]}}